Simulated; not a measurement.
{"formula": "Y2O2(O2)", "space_group": "C2/m", "property": "doping limits", "method": {"name": "r²SCAN supercells of the charged native defects, at one k-point, corrected for their size, and set against HSE06's band edges", "program": "VASP 6.6.1, with our DFT code for the band edges and the permittivity, and pydefect 0.10.1 for the correction", "known_error": "Where two crystals' limits differed by 0.75 eV or more, the one with the lower value had reached the higher measured carrier density in 26 of 26 p-type pairs, mostly against three oxides, and 36 of 47 n-type ones, and in wide gaps the limits can be too hopeful by 0.7 eV or more."}, "notes": ["The limits are from vacancies of Y and O; the vacancy of a whole O₂ group; interstitial Y and O; the antisites Y on O and O on Y. Net charges are in brackets, with any spin. The elements' usual charges are no guide here, so each is taken with its electrons paired at growing charges of both signs, up to one that is too great for it, and beyond 4 only as far as its ions' full charges lead. One that involves only Y keeps its usual charge, though. Unpaired electrons are tried where one of those states has a level for them. A listed state needn't be the defect's stable one anywhere in the gap, and at a high charge may include carriers that the host traps beside it. A defect that rebuilds its bonds in a way that wasn't calculated may cost less, which would make a limit too hopeful. No group was calculated as an interstitial. The supercell has 66 atoms, and its images lie 9.6 Å apart. There, at one mean-value k-point, away from Γ, VASP relaxed 83 defect structures with PBEsol, and then, with r²SCAN, each defect's best at each charge that it held. A relaxation stops, often at its first step in the second functional, once it is predicted to gain under 4 meV more in the first or 8 meV in the second, and that gain is counted. One that runs out of steps may have up to 50 meV left. The size correction (after Kumagai and Oba) uses a static permittivity of 10.9 to 12.3 by axis.", "A limit is the Fermi level at which the first of these native defects costs nothing, and says nothing of whether a dopant dissolves or is shallow.", "The remaining notes are on the crystal's structure and ground state.", "The gap in r²SCAN is typically 20 to 30% too narrow, by our tests."], "caution": "Some of these results are doubtful; see the notes after them.", "structure": {"cell": {"a": 6.697, "b": 3.751, "c": 6.188, "beta": 96.79}, "sites": [["Y", "4i", 0.1875, 0, 0.2294], ["O", "4i", 0.1477, 0, 0.8546], ["O", "4i", 0.4104, 0, 0.559]], "relaxed_in": "r²SCAN", "starting_structure": "a calculated one from the Open Quantum Materials Database"}, "values": {"host_band_gap_eV": 5.74, "p_type_limit_above_valence_band_eV": 0.18, "n_type_limit_below_conduction_band_eV": 3.02, "growth_for_these_limits": "the one that needs the least gas", "are_only_lower_bounds": true}, "ground_state": {"method": "r²SCAN", "program": "our DFT code", "energy_above_hull_meV_per_atom": 1, "magnetic_order": "none"}, "notes_on_the_results": {"notes": ["Aligned by the mean electrostatic potential, HSE06's valence-band top lies 0.85 eV below r²SCAN's, and its conduction-band bottom 0.55 eV above r²SCAN's, whose gap is 4.35 eV with the supercell's settings. The chemical potentials are bounded by the crystal's competing phases, calculated in our DFT code with r²SCAN at 0 K, and by O₂ at 1000 K and 1 bar, with free energies from CODATA and the NIST-JANAF tables. Any lower form of its own formula is ignored.", "p-type limit: 0.18 eV, counted from the valence-band top into the gap. With the Fermi level there, the O₂ vacancy (2+) costs nothing. This is with chemical potentials, counted from the elements at 0 K, of −9.65 eV for Y and −0.02 eV for O, in equilibrium with solid Y₂O₃ from the Materials Project. By these energies the crystal can't form from O₂ at 1000 K and 1 bar (−1.10 eV for O), so the growth that needs the least of that gas is taken, whether or not it is the best. For p-type doping it is usually the worst.", "In that growth, with the Fermi level at the valence-band top, the formation energies, in the order in which the donors would pin it, are −0.36 eV for the O₂ vacancy (2+), 0.21 eV for the O vacancy (2+), 3.35 eV for Y on O (3+), 3.36 eV for interstitial Y (3+), 5.62 eV for Y on O (5+), 2.87 eV for O on Y (2+, spin 3/2), 4.68 eV for interstitial Y (2+, spin 1/2), 4.91 eV for Y on O (2+, spin 1/2), 2.76 eV for the O₂ vacancy (+, spin 1/2), 3.63 eV for O on Y (+, spin 1) and 6.35 eV for Y on O (+). Where a defect costs more at a greater charge, by these energies it never takes that charge with the Fermi level in the gap. Around the O₂ vacancy (2+), its 6 nearest Y (at first 2.52 to 2.90 Å away) move about 0.15 Å outwards, and its 4 nearest O (at first 2.97 Å away) move about 0.15 Å inwards, counted from where the group's middle was.", "n-type limit: 3.02 eV, counted from the conduction-band bottom into the gap. With the Fermi level there, interstitial O (2−) costs nothing. This is in the same growth.", "In that growth, with the Fermi level at the conduction-band bottom, the formation energies, in the order in which the acceptors would pin it, are −6.05 eV for interstitial O (2−), −8.69 eV for interstitial O (3−, spin 1/2), −11.33 eV for interstitial O (4−, spin 1), −13.92 eV for the O₂ vacancy (5−, spin 1/2), −13.85 eV for interstitial O (5−, spin 1/2), −10.99 eV for the O₂ vacancy (4−, spin 1), −8.13 eV for the Y vacancy (3−), −10.66 eV for the O vacancy (4−, spin 1), −7.93 eV for the O₂ vacancy (3−, spin 3/2), −12.96 eV for O on Y (5−), −12.95 eV for the O vacancy (5−, spin 1/2), −10.28 eV for O on Y (4−, spin 1/2), −7.71 eV for the O vacancy (3−, spin 3/2), −5.13 eV for the O vacancy (2−), −7.44 eV for O on Y (3−), −2.40 eV for interstitial O (−, spin 1/2), −2.38 eV for the O vacancy (−, spin 1/2), −4.38 eV for the O₂ vacancy (2−), −4.25 eV for the Y vacancy (2−, spin 1/2), −3.60 eV for O on Y (2−, spin 1/2), −1.62 eV for the O₂ vacancy (−, spin 1/2), −3.40 eV for Y on O (4−, spin 1/2), −2.51 eV for Y on O (3−), 0.52 eV for Y on O (2−, spin 1/2), 0.42 eV for O on Y (−) and 4.46 eV for Y on O (−, spin 1). For a lower form of Y on O (−, spin 1) there is only a rough estimate from PBEsol, by which it would pin the Fermi level later. Interstitial O (2−) has 6 Y at 2.41 to 2.51 Å and 8 O at 2.55 to 2.82 Å.", "HSE06 often falls short in a gap this wide. DD-RSH-CAM, a hybrid whose exact exchange follows the crystal's screening in r²SCAN, puts the band edges 7.3 eV apart, by our DFT code and without spin–orbit coupling. In oxides that is often 0.5 eV or more too wide. With its edges in place of HSE06's, the same defects would give a p-type limit of 1.22 eV and an n-type limit of 3.53 eV. In our tests on four oxides and nitrides, published n-type limits lay within about 0.2 eV of DD-RSH-CAM's, and three p-type ones between the two hybrids'.", "The O vacancy (4+), the O vacancy (+), the O vacancy (3+), the O₂ vacancy (4+), the O₂ vacancy (3+), interstitial O (2+), interstitial O (+), Y on O (4+) and O on Y (3+) are left out, since each doesn't hold that charge here, and takes electrons from the valence band or from distant atoms. Whether a defect holds a charge was tested only in PBEsol or r²SCAN, so a state that is left out might be held with the Fermi level between r²SCAN's band edge and HSE06's. The p-type limit lies beyond r²SCAN's own band edge, so such a state could pin the Fermi level sooner. One of the runs for each of the O vacancy (4−, spin 1), interstitial O (4−, spin 1) and O on Y (5−) gave no usable energy, so a cheaper form may have been missed.", "A self-trapped hole in the perfect crystal, which isn't counted here, costs nothing with the Fermi level 0.85 eV above the valence-band top, so by this method it pins the Fermi level there first."]}, "run_times": {"this_property": ["Our DFT code, r²SCAN single point (6 atoms, 120 k-points): 5 s on 4 vCPUs (AMD EPYC).", "Our DFT code, HSE06 single point with band energies (6 atoms, 75 k-points, bands at 10 k-points): 27 s on 16 vCPUs (AMD EPYC).", "Our DFT code, r²SCAN single point with band energies (6 atoms, 240 k-points, bands at 4 k-points): 6 s on 4 vCPUs (AMD EPYC).", "Our DFT code, r²SCAN DFPT Γ-point phonons, permittivity and Born charges with their ground state (6 atoms, 120 k-points, further k-points of its own for the field's response): 9 s on 16 vCPUs (AMD EPYC).", "pydefect, finite-size charge corrections, 124 runs: 2 to 3 s each on 4 vCPUs, summing to 4.7 min.", "Our DFT code, r²SCAN DFPT permittivity and Born charges with their ground state (6 atoms, 120 k-points, further k-points of its own for the field's response): 19 s on 4 vCPUs (AMD EPYC 7R43).", "Our DFT code, RPA@r²SCAN dielectric matrix at one q-point with its ground state (6 atoms, 9 k-points, 693 empty bands, 150 eV screening cutoff): 7 s on 4 vCPUs (AMD EPYC).", "Our DFT code, DD-RSH-CAM single point (6 atoms, 75 k-points): 9 s on 16 vCPUs (AMD EPYC 9R45).", "Our DFT code, DD-RSH-CAM's screened stand-in single point with band energies (6 atoms, 75 k-points, bands at 10 k-points): 33 s on 16 vCPUs (AMD EPYC).", "Its runs, timed or not, include those on the perfect crystal, and any on an element, but not those behind its hull of competing phases."]}}